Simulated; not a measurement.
{"formula": "Rb4SrPu3O12", "space_group": "Im-3m", "property": "relaxed structure and formation energy", "method": {"name": "r²SCAN", "program": "dft", "known_error": "On compounds of Pa to Cm in our tests, with or without rVV10, it missed over 50 measured formation enthalpies by 0.07 to 0.08 eV per atom and 147 volumes by 2.2% on average."}, "notes": ["A learned potential took the relaxation's first steps, and DFT finished it. No distortion of lower symmetry was looked for, except any that an order of spins or orbitals brings, so the crystal may be unstable against one.", "The values with spin–orbit coupling rest on a further run, with no atom moved and the spins started along c. All the others leave it out. With Pa to Cm we haven't tested the coupling's effect on the formation energy against measurement, and it can differ much between functionals and between programs.", "The hull is built from a list of measured and predicted phases of these elements, in the same method. Most of those were relaxed by a learned potential and then loosely by DFT, which in a few left the potential's cell as it was.", "In our tests the cohesive energies of Th to Cm missed by up to 1 eV per atom.", "The density takes Pu's mass number as 244.", "A label such as O1 counts that element's sites, in the structure's order.", "The formation energy is relative to bcc Rb, fcc Sr (ferromagnetic in r²SCAN, unlike the real metal; the moments lower that metal by about 8 meV per Sr atom), distorted δ-Pu (not its usual form, antiferromagnetic in r²SCAN, unlike the real metal) and O₂ molecules.", "Our list of phases has no other structure of this formula, so none was compared.", "A partly filled 5f shell has several states in r²SCAN, and a calculation can end in one that is up to 0.1 eV per atom above the lowest, with another gap and another ranking of the magnetic orders.", "The moments on plutonium are the spins alone, without the orbital moment, which opposes the spin and is usually as large or larger. The real moments on plutonium, and their order, may be quite different, or they may vanish.", "Plutonium has no stable isotope, so this crystal is radioactive.", "Its two gaps alone don't show whether spin–orbit coupling has inverted the bands.", "With spin–orbit coupling a gap in r²SCAN is usually too narrow, unless the bands are inverted, so it needn't be nearer the real one than the gap without.", "r²SCAN can choose the wrong magnetic order, or give one to a crystal that really has none."], "values": {"formation_energy_eV_per_atom": -2.636, "energy_above_hull_meV_per_atom": 0, "cohesive_energy_eV_per_atom": 5.07, "band_gap_eV": 0.41, "density_g_per_cm3": 6.86, "volume_Å3_per_atom": 16.39, "magnetic_order": "ferromagnetic", "kind_of_order_is_decided_in_this_method": true, "net_moment_μB_per_formula_unit": 6.0, "formation_energy_with_spin_orbit_eV_per_atom": -2.704, "band_gap_with_spin_orbit_eV": 0.15, "dimensions_of_bonding": 3, "is_polar": false, "nearest_neighbours_Å": {"Pu–O": 1.89, "Sr–O": 2.45, "Rb–O": 3.07}, "neighbours": {"Rb": "12 O (6 at 3.07 and 6 at 3.08 Å) [RbO₁₂ cuboctahedron]", "Sr": "6 O at 2.45 Å [SrO₆ octahedron]", "Pu": "6 O (2 at 1.89 and 4 at 2.17 Å, the nearest two 180° apart) [PuO₆ octahedron, uneven bonds]", "O1": "2 Pu at 2.17 Å (180° apart) and 4 Rb at 3.07 Å", "O2": "1 Pu at 1.89 Å, 1 Sr at 2.45 Å and 4 Rb at 3.08 Å"}, "shortest_distances_of_other_pairs_Å": {"Rb–Sr": 3.76, "Rb–Pu": 3.76}, "lowest_mixture_of_other_formulas": [{"formula": "Rb2PuO4", "space_group": "I4/mmm", "share_of_atoms": 0.7, "formation_energy_eV_per_atom": -2.46, "structure_is_from": "the Materials Project"}, {"formula": "SrPuO4", "space_group": "Pbcm", "share_of_atoms": 0.3, "formation_energy_eV_per_atom": -3.02, "structure_is_by_analogy": true}], "energy_above_that_mixture_meV_per_atom": -8}, "structure": {"cell": {"a": 8.688}, "sites": [["Rb", "8c", 0.25, 0.25, 0.25], ["Sr", "2a", 0, 0, 0], ["Pu", "6b", 0, 0.5, 0.5], ["O", "12d", 0.25, 0, 0.5], ["O", "12e", 0.282, 0, 0]], "relaxed_in": "r²SCAN", "before_relaxation": {"source": "a calculated one from the Alexandria database", "space_group": "Im-3m", "cell": {"a": 8.773}, "sites": [["Rb", "8c", 0.25, 0.25, 0.25], ["Sr", "2a", 0, 0, 0], ["Pu", "6b", 0, 0.5, 0.5], ["O", "12d", 0.25, 0, 0.5], ["O", "12e", 0.2811, 0, 0]]}}, "notes_on_the_results": {"notes": ["Through its 6 O, Sr shares corners with 6 Pu. Through its 6 O, Pu shares corners with 2 Sr and 4 Pu (Pu–O–Pu 180°). That count leaves out Rb.", "The relaxed crystal is itself among the listed phases, one from Alexandria.", "Whether the band gap is direct is left open, since the calculated cell is nearly 4 copies of a smaller one, whose bands it folds together. r²SCAN puts the filled 5f levels of plutonium too high and the empty ones too low, so the real gap may be much wider than r²SCAN's, as it was by 1.5 to 2 eV in our tests of three dioxides."]}, "run_times": {"relaxation_and_ground_state": ["The learned potential PET-OMat, first guess at the structure, which DFT may not use (20 atoms): 8 s on 4 vCPUs (Intel Xeon).", "r²SCAN single point, 5 runs (20 atoms): from 15 s (3×3×3 k-mesh, spin-polarised) to 53 s (5×5×5 k-mesh, spin-polarised) on 4 vCPUs (Intel Xeon), summing to 2.9 min.", "r²SCAN single point, 14 runs (spin-polarised): from 13 s (40 atoms, 32 k-points, light settings) to 7.7 min (40 atoms, 128 k-points) on 16 vCPUs, summing to 22 min.", "r²SCAN relaxation (20 atoms, 4×4×4 k-mesh, spin-polarised, 4 steps): 34 s on 16 vCPUs (AMD EPYC).", "r²SCAN single point with band energies, 2 runs (20 atoms, 256 k-points, spin-polarised): 17 s (bands at 32 k-points) and 20 s (bands at 42 k-points) on 16 vCPUs (AMD EPYC).", "r²SCAN single point with band energies (20 atoms, 32 k-points, bands at 13 k-points, spin-polarised): 47 s on 4 vCPUs (Intel Xeon).", "r²SCAN+SOC single point with band energies, 2 runs (20 atoms, 32 k-points): 2.7 min (bands at 13 k-points) and 8.5 min (with a search for the band edges over many further k-points) on 16 vCPUs (Intel Xeon).", "Together these used 9.3 vCPU-hours."]}}